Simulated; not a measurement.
{"material": "amorphous Si₉₁Al₉ oxynitride with 84% N", "family": "silicate glasses and oxynitrides", "design": {"base": "Si", "second": "Al", "second_percent": 9, "third": null, "third_percent": 0, "fourth": null, "fourth_percent": 0, "nitrogen": 84}, "nominal_atomic_percent": {"Al": 3.79, "N": 48.66, "O": 9.27, "Si": 38.29}, "method": "One cell of this glass, which learned potentials quenched from the melt and DFT then relaxed. One cell's values scatter about the glass's. Springs kept the hot anions from pairing. So fast a quench leaves more disorder than a real glass has, and the composition may really crystallise or unmix. VASP then calculated the cells in r²SCAN+rVV10 at one k-point, without spin. A cell counts as relaxed if no force is over 0.15 eV/Å. A learned potential proposes how the ions follow a strain or a field, and directions in which it slides are pinned. That can leave one cell's modulus a fifth too high. The moduli are Voigt's averages, an upper bound. Neighbours are counted within 1.32 times the cation's usual distance to its three nearest anions, and their means are over the cations. The mean bond length averages each kind of bond's median. The formation energy is from the elements' crystals and molecules, whose runs had their own cutoff and k-meshes, with no correction. The electrons' responses are plain r²SCAN's. The spectrum is of independent electrons on a finer mesh, with the empty bands raised by HSE06's shift. Tauc's line is fitted where α is 30,000 to 200,000 per cm, and no gap is given where it ends well below the cells' lowest transitions. The index is at 633 nm, from ε∞ in a finite field, with that spectrum's dispersion.", "check_against_measurements": {"summary": "Against measurements on dense films and bulk glasses of oxides and oxynitrides, this method's mean error, and its root-mean-square error in a change, were: density 1% low and 5% (45 cases); Young's modulus 18% low and 21% (29 cases); index 1% high and 3% (34 cases); dielectric constant κ 3% low and 37% (76 cases); Tauc gap 13% low and 23% (31 cases, and 1 with no value). Over amorphous materials of all sorts, they were 1% high and 2% for 50 bond lengths, and 1% high and 13% for 53 coordination numbers. No formation energy or thermal conductivity was compared.", "properties": {"density": {"bar": "met", "least_change_taken_as_resolved": "12%"}, "Young's modulus": {"bar": "missed, with an error in a change of 21% (23% among films), against a bar of 11% and 64% for predicting no change", "least_change_taken_as_resolved": "26%"}, "refractive index": {"bar": "missed, with an error in a change of 4.1% among films, against a bar of 3.5% and 19% for predicting no change", "least_change_taken_as_resolved": "7%"}, "dielectric constant κ": {"bar": "missed, with an error in a change of 37% (45% among films), against a bar of 15% and 90% for predicting no change", "least_change_taken_as_resolved": "45%"}, "Tauc gap": {"bar": "missed, with an error in a change of 23%, against a bar of 9% and 39% for predicting no change", "least_change_taken_as_resolved": "26%"}, "mean bond length": {"bar": "missed, with an error in a change of 2.7% among films, against a bar of 2% and 22% for predicting no change", "least_change_taken_as_resolved": "4%"}, "mean coordination number": {"bar": "missed, with an error in a change of 13% (15% among films), against a bar of 10% and 69% for predicting no change", "least_change_taken_as_resolved": "17%"}}}, "atoms_in_the_cell": {"Al": 4, "N": 48, "O": 10, "Si": 38}, "density_g_per_cm3": 2.945, "youngs_modulus_gpa": 226.377, "mean_coordination": 4.095, "mean_bond_length_angstrom": 1.745, "formation_energy_ev_per_atom": -1.358, "bulk_modulus_gpa": 149.155, "shear_modulus_gpa": 90.765, "failures": [], "structure_from_the_learned_potential": {"cubic_cell_side_angstrom": 10.427, "positions_angstrom": {"Al": [[9.993, 3.933, 1.405], [0.254, 2.554, 9.457], [7.6, 6.603, 0.682], [5.905, 1.808, 1.326]], "N": [[9.912, 4.761, 6.145], [1.162, 2.595, 5.628], [1.072, 3.692, 8.251], [9.666, 2.413, 2.389], [7.183, 3.155, 8.359], [5.605, 4.348, 3.482], [1.577, 4.236, 2.997], [6.332, 9.381, 8.987], [0.171, 0.977, 0.01], [3.887, 4.717, 1.261], [2.477, 9.936, 1.404], [6.495, 3.484, 0.817], [3.314, 6.585, 3.314], [2.621, 0.151, 6.551], [5.023, 4.403, 8.289], [0.325, 6.291, 9.508], [0.498, 7.202, 6.733], [1.791, 6.484, 1.42], [1.154, 0.57, 3.889], [5.453, 2.735, 5.871], [1.547, 8.763, 8.253], [7.681, 0.596, 7.027], [6.259, 7.158, 4.725], [2.426, 1.913, 1.774], [2.066, 5.27, 5.369], [7.19, 5.56, 6.807], [5.168, 7.106, 7.956], [0.149, 10.082, 6.265], [7.509, 1.078, 0.287], [5.634, 1.707, 3.107], [5.403, 10.012, 1.355], [2.57, 5.973, 8.52], [4.415, 5.846, 6.047], [2.769, 8.186, 5.618], [9.426, 5.828, 1.533], [9.144, 3.118, 10.351], [1.285, 3.907, 0.34], [4.235, 7.646, 0.351], [9.221, 0.018, 2.175], [6.344, 6.118, 1.924], [7.803, 8.512, 0.623], [5.159, 1.343, 8.099], [3.881, 9.685, 9.343], [2.4, 1.167, 9.256], [0.31, 6.519, 3.958], [8.149, 5.377, 4.106], [8.516, 7.911, 3.153], [3.841, 10.241, 3.891]], "O": [[8.178, 8.814, 5.689], [6.568, 9.68, 3.836], [8.018, 3.145, 5.771], [7.277, 5.76, 9.602], [5.197, 9.651, 6.379], [4.552, 1.856, 0.231], [10.366, 8.29, 1.092], [9.661, 2.262, 7.504], [3.45, 2.904, 4.239], [8.995, 0.877, 4.72]], "Si": [[9.001, 8.858, 1.784], [8.277, 4.744, 5.682], [8.882, 10.253, 5.96], [4.999, 8.237, 9.184], [9.248, 1.36, 1.024], [5.576, 4.564, 1.723], [3.527, 6.434, 1.488], [2.45, 3.639, 1.591], [8.059, 2.264, 7.117], [2.537, 0.519, 2.876], [0.518, 5.977, 5.588], [1.263, 8.725, 6.499], [5.379, 2.919, 7.448], [4.061, 5.734, 7.754], [0.277, 3.412, 6.838], [2.451, 10.135, 8.324], [0.291, 6.768, 0.708], [9.908, 1.033, 3.366], [1.226, 7.101, 8.313], [4.134, 1.086, 9.38], [2.09, 3.683, 4.585], [5.913, 6.622, 6.328], [1.437, 4.889, 9.34], [6.869, 9.83, 0.163], [6.728, 4.921, 8.367], [5.383, 0.052, 3.119], [1.683, 5.975, 3.059], [3.267, 6.552, 5.026], [3.893, 9.304, 0.739], [7.531, 2.823, 10.107], [1.778, 0.887, 0.49], [7.381, 8.395, 4.327], [5.129, 2.906, 4.267], [3.735, 9.654, 5.549], [9.223, 6.359, 3.214], [6.511, 5.775, 3.608], [1.265, 0.856, 5.604], [6.123, 10.427, 7.551]]}}, "structure_relaxed_by_dft": {"cubic_cell_side_angstrom": 10.421, "positions_angstrom": {"Al": [[9.992, 3.932, 1.393], [0.242, 2.549, 9.43], [7.599, 6.597, 0.677], [5.92, 1.784, 1.325]], "N": [[9.915, 4.764, 6.147], [1.171, 2.598, 5.621], [1.082, 3.691, 8.246], [9.649, 2.424, 2.387], [7.175, 3.145, 8.348], [5.6, 4.345, 3.483], [1.587, 4.233, 2.994], [6.327, 9.381, 8.981], [0.161, 0.976, 10.415], [3.881, 4.71, 1.254], [2.467, 9.929, 1.398], [6.487, 3.474, 0.824], [3.319, 6.598, 3.305], [2.613, 0.139, 6.547], [5.017, 4.398, 8.287], [0.316, 6.294, 9.503], [0.508, 7.209, 6.722], [1.784, 6.477, 1.423], [1.141, 0.576, 3.881], [5.465, 2.717, 5.872], [1.544, 8.771, 8.25], [7.674, 0.597, 7.022], [6.245, 7.157, 4.722], [2.418, 1.908, 1.765], [2.073, 5.269, 5.349], [7.19, 5.557, 6.806], [5.169, 7.097, 7.961], [0.149, 10.08, 6.257], [7.502, 1.075, 0.287], [5.64, 1.703, 3.109], [5.4, 10.007, 1.359], [2.559, 5.976, 8.514], [4.413, 5.837, 6.043], [2.784, 8.181, 5.618], [9.417, 5.819, 1.533], [9.134, 3.113, 10.34], [1.273, 3.905, 0.336], [4.241, 7.643, 0.361], [9.214, 0.026, 2.171], [6.343, 6.106, 1.918], [7.798, 8.497, 0.621], [5.151, 1.334, 8.097], [3.876, 9.668, 9.345], [2.401, 1.169, 9.253], [0.308, 6.517, 3.959], [8.143, 5.386, 4.115], [8.503, 7.908, 3.151], [3.832, 10.237, 3.885]], "O": [[8.177, 8.805, 5.69], [6.565, 9.676, 3.835], [8.019, 3.149, 5.763], [7.28, 5.739, 9.601], [5.198, 9.636, 6.376], [4.559, 1.843, 0.244], [10.356, 8.284, 1.099], [9.661, 2.267, 7.504], [3.455, 2.885, 4.234], [8.981, 0.875, 4.717]], "Si": [[8.991, 8.86, 1.784], [8.28, 4.749, 5.687], [8.876, 10.247, 5.963], [4.998, 8.229, 9.183], [9.234, 1.371, 1.013], [5.567, 4.556, 1.722], [3.522, 6.43, 1.487], [2.446, 3.633, 1.582], [8.054, 2.263, 7.105], [2.525, 0.517, 2.873], [0.527, 5.979, 5.587], [1.277, 8.732, 6.486], [5.371, 2.91, 7.449], [4.052, 5.728, 7.749], [0.289, 3.416, 6.831], [2.458, 10.131, 8.325], [0.287, 6.764, 0.711], [9.89, 1.044, 3.362], [1.21, 7.114, 8.312], [4.133, 1.09, 9.381], [2.099, 3.681, 4.572], [5.909, 6.616, 6.327], [1.431, 4.89, 9.337], [6.869, 9.817, 0.162], [6.724, 4.914, 8.358], [5.378, 0.05, 3.119], [1.684, 5.973, 3.07], [3.281, 6.556, 5.021], [3.886, 9.303, 0.743], [7.519, 2.831, 10.102], [1.764, 0.882, 0.483], [7.374, 8.389, 4.328], [5.137, 2.897, 4.27], [3.738, 9.648, 5.54], [9.216, 6.361, 3.217], [6.504, 5.774, 3.603], [1.263, 0.859, 5.594], [6.12, 10.416, 7.551]]}}, "run_times": ["melt and quench on the learned potential PET-MAD-S 1.6 (with VASP's single points, to correct its pressure), 6 runs (100 to 102 atoms): 3,548 to 8,626 s each on 4 vCPUs (AMD EPYC, Intel Xeon).", "r²SCAN+rVV10 relaxation in VASP, 6 runs (100 to 102 atoms): 256 to 496 s each on 16 vCPUs (AMD EPYC).", "r²SCAN response to a field in VASP, 4 runs (100 to 102 atoms): 509 to 1,233 s each on 16 vCPUs (AMD EPYC).", "r²SCAN+rVV10 force constants in VASP, 4 runs (100 to 102 atoms): 323 to 693 s each on 16 vCPUs (AMD EPYC, Intel Xeon).", "r²SCAN+rVV10 elastic constants in VASP, 6 runs (100 to 102 atoms): 568 to 1,482 s each on 16 vCPUs (AMD EPYC).", "HSE06 levels in VASP, 4 runs (100 to 102 atoms): 83 to 260 s each on 16 vCPUs (AMD EPYC, Intel Xeon).", "r²SCAN optical spectrum in VASP, 4 runs (100 to 102 atoms): 283 to 503 s each on 16 vCPUs (AMD EPYC, Intel Xeon)."]}